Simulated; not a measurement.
{"formula": "MnZnSn4", "space_group": "I4/mcm", "property": "magnetocrystalline anisotropy and orbital moments", "method": {"name": "r²SCAN with spin–orbit coupling, in the projected form, by second variation, summed by tetrahedra", "program": "dft", "known_error": "On 20 ferromagnetic metals in our tests, given their measured structures and orders, it had the measured easy direction for 16 and the anisotropy constant within a factor of two for 10, but another order can reverse its sign. r²SCAN has no unique form for spins that can tilt. On 60 random magnets with small cells, in the DFT code but with smearing, older PAW data and coarser k-meshes, the spin–orbit part in its multicollinear form, which we trust less, differed from the projected form's by a median of 21%, and had the other sign for 6. In the projected form, second variation came within 10% of self-consistent runs for 56 of the 58 of those that had both."}, "notes": ["The anisotropy is for 0 K, and includes the dipolar energy. We haven't tested the orbital moments against measurements.", "The remaining notes are on the crystal's structure and ground state.", "r²SCAN puts grey tin, the reference for Sn, about 0.1 eV per atom too far below white tin, the metal (against the real difference in Mehl et al., arXiv:2010.07168). So a metal's formation energy can be about 0.1 eV too high for each Sn atom, as our fit to measured intermetallics also finds, with a wide scatter. That changes its energy above the hull only where elemental Sn is a competing phase.", "r²SCAN can give a metal moments that are too large, or that the real one lacks, and can choose the wrong order."], "structure": {"cell": {"a": 6.902, "c": 11.245}, "sites": [["Mn", "4a", 0, 0, 0.25], ["Zn", "4c", 0, 0, 0], ["Sn", "16l", 0.157, 0.657, 0.1358]], "relaxed_in": "r²SCAN", "starting_structure": "a calculated one from the Alexandria database"}, "values": {"anisotropy_constant_MJ_per_m3": 0.71, "anisotropy_energy_meV_per_magnetic_atom": 0.59, "easy_axis": "c", "direction_is_clear_of_the_k_point_error": true, "orbital_moments_μB": {"spins along c": {"Mn": 0.032}, "spins along a": {"Mn": 0.034}}}, "ground_state": {"method": "r²SCAN", "program": "dft", "energy_above_hull_meV_per_atom": 138, "magnetic_order": "antiferromagnetic"}, "notes_on_the_results": {"notes": ["In the calculated order, spins are opposed in all of the Mn–Mn pairs at 4.88 Å and in all at 5.62 Å. The real crystal's pattern can be another.", "Spin–orbit coupling is added to the collinear state by second variation. In r²SCAN the spin moments within atomic spheres are Mn ±3.61 μB.", "The easy axis is c. Spins at right angles to it, along a, cost 0.59 meV per magnetic atom more, so K = 0.71 MJ/m³, to within about 0.09 from the k-points and how they are summed.", "In meV per magnetic atom, the energy along a less that along c is made of +0.53 from spin–orbit coupling in second variation with smearing, +0.05 from removing the smearing and +0.01 from the dipolar fields between the atoms (without a sample's shape). Half the change in each element's spin–orbit energy is Mn +0.13, Zn +0.06, Sn +0.30. That splits what two elements cause together equally between them, and would add up to the first part if second order were exact.", "Orbital moments are means over a site's atoms, projected on orthogonalised (Löwdin) atomic orbitals, in second variation, and positive where parallel to the atom's spin.", "The dipolar part is summed over the spin density of the run without spin–orbit coupling. It leaves out each atom's field on itself, taking an atom to be all the points that lie nearest to it.", "In its projected form, r²SCAN sees the spin density only along the direction that is being tested, so a tilt of the spins away from that direction has no exchange field.", "The finest k-mesh has 5,832 points. The directions' energies are summed on it by tetrahedra, which have no smearing but converge more slowly with the k-mesh. The density, the spin and orbital moments and the elements' shares have a Gaussian smearing of 0.1 eV. The PAW data and the cutoff, of 528 eV, are the defaults of the DFT code."]}, "run_times": {"this_property": ["r²SCAN single point (12 atoms, 6×6×6 k-mesh, spin-polarised): 27 s on 8 vCPUs (Intel Xeon).", "NumPy and SciPy, dipolar sum over the spin density: 8 s on 8 vCPUs (Intel Xeon).", "r²SCAN single point with force-theorem magnetic anisotropy, continued from the converged state, 2 runs (12 atoms, 6×6×6 k-mesh, spin-polarised): 4.2 min (12×12×12 k-mesh for the non-self-consistent bands) and 19 min (18×18×18 k-mesh for the non-self-consistent bands) on 8 vCPUs (Intel Xeon).", "Together these used 3.2 vCPU-hours."]}}